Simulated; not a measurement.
{"formula": "Ba2YCoO5", "space_group": "P2_1/c", "property": "magnetic ground state among collinear orders", "method": {"name": "r²SCAN+U (U = 2.3 eV on Co)", "program": "dft", "known_error": "On oxides and halides with a U in our tests, it told rightly whether a magnet has a net moment or is an antiferromagnet in 158 of 184, missed measured ordered moments by 0.3 μB on average, and gave an order to 10 of 11 that really have none. Its competing phases and elements may have used one too. Put on one zero, their energies agreed within 0.13 meV per atom in nine of ten, but about one magnetic run in fifty ended in another state."}, "notes": ["The moments are spins alone, and a site's is that within a sphere whose radius is about 0.4 of its atom's shortest bond.", "A label such as O2 counts that element's sites, in the structure's order.", "In our tests on oxides, the gap in r²SCAN with a U missed measured ones by 0.5 eV on average, and was about as often too wide as too narrow."], "caution": "Some of these results are doubtful; see the notes after them.", "values": {"magnetic_order": "antiferromagnetic", "kind_of_order_is_decided_in_this_method": true, "net_moment_μB_per_formula_unit": 0.0, "site_moments_μB": {"Co": [2.78, -2.78], "O2": [0.21, -0.21], "O3": [0.17, -0.17], "O4": [0.17, -0.17], "O5": [0.23, -0.23]}, "list_of_orders": [{"order": "the ground state's order (spins opposed in all of the Co–Co pairs at 4.95 Å, all at 5.33 Å and all at 5.51 Å)", "energy_meV_per_magnetic_atom": -3.6}, {"order": "spins opposed in none of the Co–Co pairs at 4.95 Å, none at 5.33 Å and all at 5.51 Å", "energy_meV_per_magnetic_atom": -3.4}, {"order": "spins opposed in all of the Co–Co pairs at 4.95 Å, none at 5.33 Å and all at 5.51 Å", "energy_meV_per_magnetic_atom": -3.3}, {"order": "spins opposed in none of the Co–Co pairs at 4.95 Å, all at 5.33 Å and all at 5.51 Å", "energy_meV_per_magnetic_atom": -3.2}, {"order": "parallel spins", "energy_meV_per_magnetic_atom": 0}]}, "structure": {"cell": {"a": 7.913, "b": 6.103, "c": 14.521, "beta": 121.57}, "sites": [["Ba", "4e", 0.1118, 0.2423, 0.1174], ["Ba", "4e", 0.3696, 0.738, 0.3601], ["Y", "4e", 0.1336, 0.2462, 0.3714], ["Co", "4e", 0.3464, 0.7393, 0.0924], ["O", "4e", 0.0276, 0.5507, 0.7744], ["O", "4e", 0.1638, 0.7411, 0.6343], ["O", "4e", 0.2555, 0.5349, 0.4856], ["O", "4e", 0.2866, 0.0368, 0.5225], ["O", "4e", 0.384, 0.2364, 0.8306]], "relaxed_in": "r²SCAN+U (U = 2.3 eV on Co)", "starting_structure": "a calculated one from the Materials Project"}, "ground_state": {"method": "r²SCAN+U", "program": "dft", "energy_above_hull_meV_per_atom": 2}, "notes_on_the_results": {"notes": ["By their coarse meshes of k-points, the list's energies can be several meV off.", "Spins are opposed in all of the Co–Co pairs at 4.95 Å and in all at 5.33 Å. The spins form alternating (010) layers, 3.1 Å apart.", "This is the lowest state found from 14 collinear starts. The list's distances and energies, per Co, are from rougher runs with fewer k-points, on the structure relaxed from parallel spins. With the full k-points, and relaxed only where that promised a gain, this state lies 3.6 meV per Co below parallel spins. Relaxing this order promised next to no gain, so its structure is the one to which the parallel start relaxed. The list leaves out further states, from −2.9 up.", "The electrons with a U may settle in several states, and this is the lowest that a search found in this cell."]}}